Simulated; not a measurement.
{"step": "tmm* → CH2C(CH)CH2* + H*", "abbreviations": {"tmm": "trimethylenemethane, C4H6"}, "face": "η₂-CuAl(001)", "about": "Part of a network of reactions for the thermal atomic layer deposition of CuAl on itself. The slab was cut from the crystal at rev-vdW-DF2's lattice (a = 12.064, b = 4.085, c = 6.914 Å), and is 11.3 Å thick, with its lowest 70% of atoms held and Al and Cu outermost. That cell is monoclinic, with β = 124.9°. In rev-vdW-DF2 it had the lowest surface energy of 43 endings of 6 low-index faces that aren't polar, each in its smallest cell, at chemical potentials midway between those of the film's equilibria with its two neighbouring solids. In rev-vdW-DF2's tests of this slab with Cl, CO and an adatom, a finer k-mesh than the energies' moved an energy of adsorption by up to 0.02 eV (1.6%), a wider cell (where the site was the same) by 0.01 eV (1.1%), and more held layers by 0.05 eV (3.6%), where the percentages are of those energies' mean size. The film is taken to be this form of the crystal, though it may grow in another, or be amorphous.", "method": "Plane-wave PAW DFT in our DFT code. rev-vdW-DF2 made the structures and vibrations, from starts that learned potentials proposed, and r²SCAN+rVV10, optB88-vdW and RPBE are single points on those structures. optB88-vdW is close kin to rev-vdW-DF2, so their agreement shows little, and RPBE has no dispersion, so it binds large fragments too weakly. A star marks what is adsorbed. Each fragment is alone in its cell on a clean face, where a film that grows is crowded and rough. Energies are electronic, with no zero-point energy unless they say so. The slab is Al60Cu55, with its lowest 80 atoms held, in a cell of 1.23 nm² by 27.5 Å, with a dipole correction. Its k-mesh is 2×2 shifted for structures and 3×3 shifted for energies, which are extrapolated from a Gaussian smearing of 0.2 eV. Each energy had a search for lower electronic states. rev-vdW-DF2's also tested for a magnet, and the other methods have spin only where it found one. Wavenumbers are with the slab held still, so by the reduced mass the stretch of a bond to one of its atoms is too low, by up to about half where that atom is much the lighter. Reactants and products are each at their lowest found, and apart, from runs that aren't among those timed here. Atoms count as bonded within 1.22 times the sum of their covalent radii plus 0.1 Å, and hollows of different stacking aren't told apart.", "search": "The learned potential PET-MAD began 18 scans and 40 guesses with the bonds half made, and refined the lowest, which it also tried at 24 other places. Another learned potential climbed from 32 copies of the lowest tops. DFT tried 2 of the lowest paths, and a lower one may exist. Moves between sites and conformers are taken to be faster than the step. One calculator jumped between all these structures, which is the likely cause of any warning on its trajectory's energy.", "known_errors": ["Against 15 barriers of small molecules on Ru, Rh, Ir and NiAl, derived from measurements (three are those of functionals that match molecular beams, one of them RPBE), the mean absolute error was 0.41 eV (46% of the mean size) in rev-vdW-DF2, 0.50 (55%) in r²SCAN+rVV10, 0.35 (39%) in optB88-vdW and 0.16 (18%) in RPBE. On average rev-vdW-DF2 put the 7 from the gas 0.56 eV (77%) too low, the 5 splittings on the surface 0.29 eV (31%) too low and the 3 recombinations 0.28 eV (22%) too high. In rev-vdW-DF2, 29 differences between them of over 0.2 eV (0.87 on average) were 58% off, and 86% had the right sign. So rev-vdW-DF2 missed our pass mark (0.2 eV and 25%, with differences under 50% off and 85% right in sign). RPBE met it. Trends between faces are barely tested. No measured case had a halogen, a precursor or a large ligand, or was on Mo or a silicide.", "A random 162 steps were searched again on PET-MAD alone, about three times as hard and from another seed. In rev-vdW-DF2 its top was over 0.1 eV lower (about 14% of a typical barrier) in 24, and that much higher in 11. Only 10 of the lower ones were converged saddles that lead to the products, and those were at most 0.5 eV lower.", "As a test of the program alone, VASP made r²SCAN+rVV10 single points on the same structures for 1099 steps of smaller fragments without spin. Its barriers differed from our DFT code's by a mean 0.004 eV (0.6% of their mean size), and by at most 0.03."], "outcome": "The top is a saddle that was converged on DFT's forces, with a negative curvature along its mode. DFT relaxations from its two sides gave the structures before and after it. Those could stop at 0.05 eV/Å, so either may be a shelf and no true minimum.", "top_above_the_reactants_eV": {"rev-vdW-DF2": 1.86, "r²SCAN+rVV10": 1.88, "optB88-vdW": 1.94, "RPBE": 2.03, "range": "0.17 eV, 9% of their mean size (0.08 eV without RPBE)"}, "reaction_energy_eV": {"rev-vdW-DF2": 0.92, "r²SCAN+rVV10": 1.0, "optB88-vdW": 0.87, "RPBE": 1.03, "range": "0.16 eV, 17% of their mean size (0.13 eV without RPBE)", "signs": "agree"}, "rates": {"about": "By transition-state theory, at kT/h over the highest in free energy of the top and the two sides, with no tunnelling, diffusion or count of equivalent paths. Where two fragments meet, a constant is per site, and is to be multiplied by both coverages. The adsorbate's atoms vibrate harmonically on a rigid slab, with imaginary modes and those under 50 cm⁻¹ raised to that, which understates the entropy of what is loosely bound.", "°C": [200, 300, 400], "forward": {"rev-vdW-DF2_zero_point_change_to_the_top_eV": -0.18, "rev-vdW-DF2_prefactor_over_the_top_at_300_°C_per_s": "6.1e+12", "log10_rate_constant_per_s": {"rev-vdW-DF2": [-5.2, -2.0, 0.3], "r²SCAN+rVV10": [-5.4, -2.2, 0.1], "optB88-vdW": [-6.1, -2.7, -0.4], "RPBE": [-7.0, -3.5, -1.0], "range": [1.8, 1.5, 1.3], "range_without_RPBE": [0.9, 0.7, 0.7]}}, "backward": {"rev-vdW-DF2_zero_point_change_to_the_top_eV": -0.01, "rev-vdW-DF2_prefactor_over_the_top_at_300_°C_per_s": "6.5e+12", "log10_rate_constant_per_s": {"rev-vdW-DF2": [2.8, 4.6, 5.8], "r²SCAN+rVV10": [3.6, 5.2, 6.3], "optB88-vdW": [1.5, 3.5, 4.9], "RPBE": [2.2, 4.1, 5.4], "range": [2.1, 1.7, 1.4], "range_without_RPBE": [2.1, 1.7, 1.4]}}}, "in_rev-vdW-DF2": {"apart": {"tmm*": "C to 1 Al (×3)", "CH2C(CH)CH2*": "C to 1 Al and 1 Cu; C to 1 Al (×2)", "H*": "H to 1 Al"}, "along_the_path": {"before": {"eV_against_the_top_on_the_structures_mesh": -1.82, "parting_C1–H3_Å": 1.1, "bonded": "C to 1 Al (×3)"}, "top": {"eV_against_the_top_on_the_structures_mesh": 0.0, "parting_C1–H3_Å": 1.94, "bonded": "C to 1 Al and 1 Cu; H to 1 Cu; C to 1 Al (×2)"}, "after": {"eV_against_the_top_on_the_structures_mesh": -0.47, "parting_C1–H3_Å": 2.9, "bonded": "C to 1 Al and 1 Cu; H to 1 Al and 1 Cu; C to 1 Al (×2)"}}, "at_the_top": {"bonds_to_the_slab_Å": {"C1–Al(s)": [2.0], "C1–Cu(s)": [2.19], "H3–Cu(s)": [1.53], "C5–Al(s)": [2.15], "C8–Al(s)": [2.1]}, "own_bonds_Å": {"C1–C4": 1.48, "C4–C5": 1.42, "C4–C8": 1.43}, "bader_charge_e": -1.72, "bader_charges_e": {"C1": -0.75, "C4": 0.01, "C5": -0.48, "C8": -0.51}, "work_function_eV": {"clean": 4.09, "with_it": 3.88}, "d_band_centre_of_the_bonded_atoms_when_clean_eV": -3.45, "largest_move_of_a_slab_atom_Å": 0.4, "wavenumbers_cm-1": "834i 141 168 224 304 340 372 453 505 551 630 688 733 749 811 870 912 1003 1010 1061 1282 1284 1420 1436 1744 2980 2987 2993 3059 3068", "structure_Å": "C1 0.00 0.00 1.67; H2 -0.62 -0.31 2.52; H3 0.26 -1.91 1.46; C4 1.38 0.39 2.06; C5 1.69 1.77 2.14; H6 0.85 2.45 2.28; H7 2.59 2.03 2.72; C8 2.41 -0.60 2.15; H9 3.37 -0.25 2.56; H10 2.09 -1.57 2.55; Cu(s) -0.01 -1.46 0.03; Al(s) -1.02 0.87 0.18; Al(s) 2.24 2.35 0.14; Al(s) 2.58 -1.21 0.15"}}, "run_times": ["a search for a fragment's poses with the learned potential PET-MAD (125 atoms): 979 s on 16 vCPUs (Intel Xeon).", "a search for a step's saddles with the learned potential PET-MAD (125 atoms): 1,822 s on 16 vCPUs (Intel Xeon).", "rev-vdW-DF2 search for a saddle and its ends in our DFT code, with the learned potential PET-MAD choosing the steps (125 atoms): 1,140 s on 16 vCPUs (AMD EPYC).", "rev-vdW-DF2 relaxation of a slab in our DFT code (115 atoms): 109 s on 16 vCPUs (Intel Xeon).", "rev-vdW-DF2 single point on a slab in our DFT code, with a search for lower electronic states, 3 runs (115 to 125 atoms): 61 to 696 s each on 16 vCPUs (Intel Xeon).", "r²SCAN+rVV10 single point on a slab in our DFT code, with a search for lower electronic states, 2 runs (115 to 125 atoms): 171 to 364 s each on 16 vCPUs (AMD EPYC, Intel Xeon).", "optB88-vdW single point on a slab in our DFT code, with a search for lower electronic states, 2 runs (115 to 125 atoms): 151 to 266 s each on 16 vCPUs (Intel Xeon).", "RPBE single point on a slab in our DFT code, with a search for lower electronic states, 2 runs (115 to 125 atoms): 43 to 63 s each on 16 vCPUs (AMD EPYC).", "searches for saddles and their ends with a learned potential, and not DFT (125 atoms): 20 s on one shared H100.", "rev-vdW-DF2 force constants of an adsorbate by finite differences in our DFT code, 2 runs (125 atoms): 561 to 765 s each on 16 vCPUs (AMD EPYC)."]}